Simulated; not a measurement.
{"formula": "Ba3PuZr2O9", "space_group": "P-3m1", "property": "band gap", "method": {"name": "HSE06, without phonons or spin–orbit coupling", "program": "dft", "known_error": "We have no test on such magnets, and in our tests on four magnetic dioxides of actinides HSE06 missed the measured gap by 0.3 eV on average."}, "notes": ["Whether the gap is direct is judged in the zone of the magnetic cell, which is twice as large as the crystal's primitive cell and folds its bands.", "Spin–orbit coupling, which is left out, splits a partly filled f shell, and may change this gap markedly.", "The remaining notes are on the crystal's structure and ground state.", "A partly filled 5f shell has several states in r²SCAN, and a calculation can end in one that is up to 0.1 eV per atom above the lowest, with another gap and another ranking of the magnetic orders.", "r²SCAN puts the filled 5f levels of plutonium too high and the empty ones too low, so the real gap may be much wider than r²SCAN's, as it was by 1.5 to 2 eV in our tests of three dioxides.", "r²SCAN can choose the wrong magnetic order, or give one to a crystal that really has none."], "caution": "The crystal's structure or ground state is in some doubt; see the notes after the results.", "values": {"band_gap_eV": 3.74, "gap_type": "indirect, but nearly direct", "least_direct_gap_eV": 3.76, "band_gap_with_spin_orbit_eV": null}, "structure": {"cell": {"a": 6.029, "c": 7.433}, "sites": [["Ba", "1a", 0, 0, 0], ["Ba", "2d", "1/3", "2/3", 0.3261], ["Pu", "1b", 0, 0, 0.5], ["Zr", "2d", "1/3", "2/3", 0.8385], ["O", "3e", 0.5, 0, 0], ["O", "6i", 0.1704, 0.8296, 0.6758]], "relaxed_in": "r²SCAN", "starting_structure": "a calculated one from the Alexandria database"}, "ground_state": {"method": "r²SCAN", "program": "dft", "energy_above_hull_meV_per_atom": 17, "band_gap_eV": 1.33, "band_gap_with_spin_orbit_eV": 1.37, "magnetic_order": "antiferromagnetic"}, "notes_on_the_results": {"notes": ["HSE06 with spin–orbit coupling isn't set up here for magnets. The change that the coupling makes in r²SCAN would leave a gap of 3.78 eV, but what it does to this partly filled shell there needn't hold in HSE06.", "The remaining notes are on the crystal's structure and ground state.", "The ground state's moments on plutonium are the spins alone, without the orbital moments that spin–orbit coupling brings. The real moments on plutonium, and their order, may be quite different, or they may vanish."]}, "run_times": {"this_property": ["HSE06 single point with band energies, 2 runs (30 atoms, 18 k-points, bands at 6 k-points, spin-polarised): 14 to 16 min each on 16 vCPUs (Intel Xeon).", "PBEsol+U single point, 2 runs (30 atoms, 8 k-points, spin-polarised): 39 to 54 s each on 4 vCPUs (Intel Xeon).", "PBEsol+U search for the lowest filling of the orbitals (30 atoms, 8 k-points, spin-polarised, light settings): 3.0 min on 4 vCPUs (Intel Xeon).", "Together these used 8.2 vCPU-hours."]}}